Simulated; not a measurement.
{"formula": "LaPtSbO6", "space_group": "P312", "property": "quasiparticle band gap", "method": {"name": "G₀W₀ from r²SCAN, without phonons or spin–orbit coupling, but for the values that name the coupling", "program": "dft", "known_error": "In our tests on nine compounds of Fe, Co, Ni, Ru or Pt without moments, whose gaps are under 3 eV, G₀W₀ from r²SCAN missed the measured gap by 0.25 eV on average, and was usually too wide."}, "notes": ["For the gap with spin–orbit coupling, each band edge is moved as the coupling moves it in r²SCAN.", "Excitons absorb light below this gap: by some tens of meV in a covalent semiconductor, by up to several tenths of an eV in an oxide, and by 1 to 4 eV where molecular ions or separate groups, such as NO₂⁻ or VO₄³⁻, hold them.", "The DFT code gives the quasiparticle levels, and our own scripts extrapolate them in plane waves and k-points and interpolate them onto a denser mesh of k-points.", "Coordinates of k are in the reciprocal axes of the conventional cell."], "structure": {"cell": {"a": 5.274, "c": 5.214}, "sites": [["La", "1a", 0, 0, 0], ["Pt", "1d", "1/3", "2/3", 0.5], ["Sb", "1f", "2/3", "1/3", 0.5], ["O", "6l", 0.3657, 0.0026, 0.2899]], "relaxed_in": "r²SCAN", "starting_structure": "a calculated one, made by putting other elements into a structure from the Materials Project or the Crystallography Open Database and relaxing it with the learned potential PET-OMat"}, "values": {"band_gap_eV": 4.5, "gap_type": "indirect", "valence_top_at": "M", "conduction_bottom_at": "near k = (0.34, 0.31, 0.27)", "least_direct_gap_eV": 4.67, "least_direct_gap_at": "near k = (0.4, 0.19, 0.5)", "numerical_error_eV": 0.07, "quasiparticle_weight_at_valence_top": 0.77, "quasiparticle_weight_at_conduction_bottom": 0.79, "gap_between_the_same_states_in_r²SCAN_eV": 2.82, "gap_between_the_same_states_with_bare_exchange_eV": 12.6, "band_gap_with_spin_orbit_eV": 4.42, "gap_type_with_spin_orbit": "indirect, but nearly direct", "valence_top_with_spin_orbit_at": "H", "least_direct_gap_with_spin_orbit_eV": 4.45}, "ground_state": {"method": "r²SCAN", "program": "dft", "energy_above_hull_meV_per_atom": 0, "band_gap_eV": 2.82, "band_gap_with_spin_orbit_eV": 2.73, "magnetic_order": "none"}, "notes_on_the_results": {"notes": ["On 64 k-points, with the screening and the empty bands cut off at 100 eV, G₀W₀'s gap is an unconverged 4.38 eV. Extrapolating the mesh, from 24 and 64 points, changes that by −0.01 eV. Extrapolating the basis, by runs with harder PAW files and cutoffs of up to 260 eV on a coarser mesh, and by a remainder that is fitted to higher cutoffs in small cells, changes it by +0.12 eV. An edge lies between the mesh's points, where the correction is interpolated. The numerical error is about ±0.07 eV, mostly from the basis."]}, "run_times": {"this_property": ["G₀W₀@r²SCAN quasiparticle energies with their ground state, 6 runs (9 atoms): from 7 s (2×2×2 k-mesh, 325 bands, 100 eV screening cutoff) to 46 s (4×4×4 k-mesh, 325 bands, 100 eV screening cutoff) on 4 vCPUs, summing to 2.5 min.", "r²SCAN single point with band energies, 2 runs (9 atoms, 81 k-points): 5 s (bands at 4 k-points) and 5 s (bands at 3 k-points) on 4 vCPUs (AMD EPYC).", "r²SCAN+SOC single point with band energies (9 atoms, 81 k-points, with a search for the band edges over many further k-points): 8 s on 16 vCPUs (AMD EPYC).", "Together these used 13 vCPU-minutes."]}}